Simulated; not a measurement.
{"formula": "C4H16In2N2S7Sb2", "space_group": "C2/c", "property": "refractive index and optical absorption", "method": {"name": "r²SCAN+rVV10 by independent particles, moved to HSE06's gap, without excitons, local fields, phonons or spin–orbit coupling", "program": "dft", "known_error": "In our tests on 54 crystals with direct gaps over 1.2 eV, it missed the refractive index measured below the gap by 3% on average, while Abbe numbers were about a quarter too high, and absorption near the edge was often only half the measured."}, "notes": ["Local fields would lower the index and the absorption most for light polarised perpendicular to its layers. In our tests on four layered semiconductors, that index less the one within the layers was 0.2 to 0.6 too high, so a large birefringence may be half the real one, and a small one many times too small or of the wrong sign. If p, d or f levels of Sb form a band edge, spin–orbit coupling mixes them, which can brighten a weak or forbidden transition, though not one that parity forbids.", "The onsets share the error of HSE06's gap. In our tests on 150 semiconductors to which it gave 1 to 4 eV, HSE06 missed the measured gap by 0.3 eV on average, and was up to about 1 eV too narrow in ionic ones.", "Coordinates of k are in the reciprocal axes of the conventional cell.", "The remaining notes are on the crystal's structure and ground state.", "The gap in r²SCAN+rVV10 is typically 20 to 30% too narrow, by our tests."], "values": {"refractive_index_at_long_wavelengths": 2.12, "electronic_permittivity": 4.51, "refractive_index_at_589_nm": 2.23, "refractive_index_at_589_nm_by_polarisation": {"at 56° from a": 2.12, "at 23° from c": 2.24, "along b": 2.31}, "birefringence_at_long_wavelengths": 0.159, "birefringence_at_589_nm": 0.197, "abbe_number": 15, "onset_of_direct_absorption_at_1_per_μm_eV": 3.75, "onset_above_band_gap_eV": 0.09, "onset_of_direct_absorption_at_10_per_μm_eV": 4.01, "direct_absorption_at_589_nm_per_μm": 0, "efficiency_of_an_ideal_solar_cell_0.5_μm_thick_by_direct_absorption_percent": 0.4}, "structure": {"cell": {"a": 19.388, "b": 6.973, "c": 16.691, "beta": 123.79}, "sites": [["N", "8f", 0.1914, 0.0756, 0.3499], ["H", "8f", 0.1303, 0.0627, 0.3292], ["H", "8f", 0.1623, 0.1458, 0.212], ["H", "8f", 0.1662, 0.3447, 0.2823], ["H", "8f", 0.1809, 0.1812, 0.7787], ["H", "8f", 0.2223, 0.2053, 0.9044], ["H", "8f", 0.2254, 0.1282, 0.419], ["H", "8f", 0.2147, 0.3935, 0.132], ["H", "8f", 0.2602, 0.2328, 0.3104], ["In", "8f", 0.0451, 0.2685, 0.8933], ["Sb", "8f", 0.0353, 0.2333, 0.4514], ["C", "8f", 0.1952, 0.2102, 0.2836], ["C", "8f", 0.2223, 0.1189, 0.8501], ["S", "4e", 0, 0.9299, 0.25], ["S", "8f", 0.0795, 0.365, 0.6096], ["S", "8f", 0.124, 0.4325, 0.4222], ["S", "8f", 0.1349, 0.034, 0.0211]], "relaxed_in": "r²SCAN+rVV10", "starting_structure": "a measured one from the Crystallography Open Database"}, "ground_state": {"method": "r²SCAN+rVV10", "program": "dft", "energy_above_hull_meV_per_atom": 47, "magnetic_order": "none"}, "notes_on_the_results": {"notes": ["Every transition is moved up by 0.61 eV, which makes the least direct gap 3.73 eV, as in HSE06. The band gap in HSE06 is 3.66 eV, and without phonons nothing is absorbed between the two.", "The transition across r²SCAN+rVV10's least direct gap, at a point near k = (0.75, 0.33, 0), is weak: its Kane energy 2|p|²/m is 0.10 eV, as a mean over polarisations. The first transition at that point whose mean Kane energy is 1 eV or more lies 0.70 eV higher.", "The polarisations' onsets lie close together: their spread, from where one reaches 1 per μm to where all do, is 0.06 eV.", "Up to 11 eV, the mean ε₂, smoothed by 0.1 eV, has peaks of 6.7 at 5.4 eV and 5.6 at 7.3 eV."]}, "run_times": {"this_property": ["HSE06 single point with band energies (66 atoms, 9 k-points, bands at 8 k-points): 49 s on 32 vCPUs (AMD EPYC).", "r²SCAN+rVV10 single point with independent-particle optics (66 atoms, 24 k-points, 12-point k-mesh for the optics, 338 bands, k·p interpolation between the k-points): 71 s on 16 vCPUs (AMD EPYC).", "r²SCAN+rVV10 single point with independent-particle optics (66 atoms, 24 k-points, 1 k-point for the optics, 103 empty bands): 42 s on 16 vCPUs (AMD EPYC).", "Together these used 56 vCPU-minutes."]}}